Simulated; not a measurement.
{"formula": "BaAu2SnSi", "space_group": "P4/nmm", "property": "Mössbauer parameters", "of": {"nucleus": "119Sn"}, "method": {"name": "r²SCAN", "program": "dft", "known_error": "In our tests its isomer shifts missed 27 measured ones by 0.12 mm/s on average, and its splittings were typically a quarter off, and too large for tin(II)."}, "notes": ["The parameters are for atoms at rest. Velocities are for the γ ray of 23.87 keV. The splitting has the sign of eQVzz, for the excited level's tabulated quadrupole moment Q of −132 mb (Stone, IAEA, INDC(NDS)-0833, 2021).", "The isomer shift is against CaSnO₃ or SnO₂, from the density at the nucleus by a straight line that is fitted to the measured shifts of 27 sites. How well it ranks similar crystals hasn't been tested.", "Spin–orbit coupling is left out, which can move the gradients at and beside Au and Sn. In our tests it moved some heavy elements' by next to nothing, and Bi's in Bi₂Se₃ by over half."], "values": {"sites": {"Sn": {"isomer_shift_mm_per_s": 2.29, "quadrupole_splitting_mm_per_s": 1.09, "Vzz_1e21_V_per_m2": -13.1, "asymmetry": 0, "Vzz_axis": "along c"}}}, "structure": {"origin_choice": 2, "cell": {"a": 4.624, "c": 11.034}, "sites": [["Ba", "2c", 0.25, 0.25, 0.2342], ["Au", "2a", 0.75, 0.25, 0], ["Au", "2c", 0.25, 0.25, 0.661], ["Sn", "2b", 0.75, 0.25, 0.5], ["Si", "2c", 0.25, 0.25, 0.8864]], "relaxed_in": "r²SCAN", "starting_structure": "a calculated one from the Open Quantum Materials Database"}, "ground_state": {"method": "r²SCAN", "program": "dft", "energy_above_hull_meV_per_atom": 21, "magnetic_order": "none"}, "notes_on_the_results": {"notes": ["By Löwdin's projections, Sn's valence shell holds 1.54 s and 2.73 p electrons, of which the p orbital along the axis of Vzz holds 1.05 electrons, and the two across it 0.84 each on average. These counts move charge from anions to cations, so they compare only between sites with like neighbours, and to about 0.03 electron. In our tests such counts followed large changes of a gradient, but not always those of about 10%. In a few test crystals an s electron was worth about +3.6 mm/s of shift, and a p electron −0.4."]}, "run_times": {"this_property": ["r²SCAN single point with electric field gradients (10 atoms, 1,620 k-points): 17 s on 16 vCPUs (AMD EPYC).", "r²SCAN single point with electric field gradients (10 atoms, 784 k-points): 29 s on 4 vCPUs (AMD EPYC).", "r²SCAN single point (10 atoms, 384 k-points): 24 s on 4 vCPUs (AMD EPYC).", "Together these used 8.1 vCPU-minutes."]}}